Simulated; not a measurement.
{"formula": "ZrS2", "space_group": "R-3m", "property": "point defect", "of": {"defect": "Ta on Zr's site"}, "method": {"name": "HSE06 supercell at one k-point, with the atoms held where r²SCAN+rVV10 left them after a search in PBEsol, and corrected for its size", "program": "VASP 6.6.1, with our DFT code for the band gap and the permittivities, and pydefect 0.10.1 for the correction"}, "notes": ["Charges from +1 to −1 were calculated, in a supercell of 48 atoms whose images lie 9.7 Å apart. There, at one mean-value k-point, away from Γ, VASP relaxed ten defect structures with PBEsol, and then, with r²SCAN+rVV10, the best at each charge that the defect held. A relaxation stops, often at its first step in the second functional, once it is predicted to gain under 4 meV more in the first or 8 meV in the second, and that gain is counted. One that runs out of steps may have up to 50 meV left. The size correction (after Kumagai and Oba) uses a static permittivity of 6 to 43 by axis.", "VASP then ran HSE06 on four of the defect's structures and on the perfect cell, with the atoms held. Those are the states that were stable in r²SCAN or might become so, with any other spin that lay lowest in PBEsol but that neither of the two could hold, and the hybrid hasn't tested any other charge. The valence-band top is the perfect cell's highest level, moved by r²SCAN's step from its k-point to the true top, and the gap of 1.6 eV is HSE06's by our DFT code.", "Only the nearest neighbours are listed, so longer bonds may be left out.", "The remaining notes are on the crystal's structure and ground state.", "The gap in r²SCAN+rVV10 is typically 20 to 30% too narrow, by our tests."], "caution": "Some of these results are doubtful; see the notes after them.", "structure": {"cell": {"a": 3.676, "c": 35.553}, "sites": [["Zr", "6c", 0, 0, 0.0824], ["S", "6c", 0, 0, 0.2104], ["S", "6c", 0, 0, 0.3752]], "relaxed_in": "r²SCAN+rVV10", "starting_structure": "a calculated one from the Alexandria database"}, "values": {"host_band_gap_eV": 1.63, "stable_charges": [1, 0], "further_charges_may_be_stable": true, "transition_levels": [{"charges": "+1/0", "above_valence_band_eV": null, "below_conduction_band_eV": null}]}, "ground_state": {"method": "r²SCAN+rVV10", "program": "our DFT code", "energy_above_hull_meV_per_atom": 0, "magnetic_order": "none"}, "notes_on_the_results": {"notes": ["As the Fermi level rises through the gap, the defect's charge goes from +1 to 0. (+1/0) isn't settled: at a charge of 0, the study in r²SCAN, with self-interaction taken out, traps its electron, and the hybrid binds it less than that study does, and by under 0.6 eV if at all, on a structure from that study. It isn't known whether the defect can turn negative.", "Counting from the valence-band top, the study from r²SCAN+rVV10's energies, in the same gap, has (+1/0) at 1.24 eV. That study's energy at a charge of 0 isn't plain r²SCAN's, whose self-interaction tends to spread a carrier. The trapped electron's energy is taken from its orbital, as calculated in the same structure without that carrier. Not all of that study's levels are settled.", "At a charge of +1, it has 6 S at 2.45 to 2.49 Å, where Zr had 6 S at 2.57 Å.", "With self-interaction taken out, the study in r²SCAN traps an electron 0.40 eV from the conduction-band bottom, at a charge of 0. Methods can differ by half an eV or more on such a carrier, even on one structure.", "Where Ta has a partly filled d or f shell, its levels are less sure, since its structures and spins come from semilocal functionals, and a hybrid too can misplace such a shell. At a charge of −1 the extra electrons spread widely from each of the search's usual starting structures that settled in PBEsol, whose conduction band lies too low. So four distorted starting structures were relaxed again at a k-point where that band lies 0.16 eV higher. None gave a settled structure with those electrons localised in the gap. A DX centre isn't ruled out.", "These further numbers aren't settled. A state at a charge of 0 isn't counted, since a carrier is bound less than in r²SCAN with its self-interaction taken out. If it is counted, then by HSE06's own states, at +1, 0 and −1, (+1/0) lies 0.30 eV below the conduction-band bottom.", "No starting structure put a second electron into the first one's distortion, so a state with two may lie lower than any here, which would deepen its level or add one."], "on_the_method": {"known_error": "Twenty donors' levels were 0.13 eV from measured ones on average, but the eight deeper than 0.1 eV were 0.3 off and the worst 1.2."}}, "run_times": {"this_property": ["Our DFT code, r²SCAN single point, 2 runs (6 atoms): 6 s (100 k-points) and 7 s (338 k-points) on 4 vCPUs (AMD EPYC).", "Our DFT code, r²SCAN single point with band energies, 3 runs (6 atoms, 100 k-points): from 5 s (bands at 8 k-points) to 9 s (bands at 61 k-points) on 4 vCPUs (AMD EPYC), summing to 20 s.", "Our DFT code, HSE06 single point with band energies, 2 runs (6 atoms, 121 k-points): 61 s (bands at 1 k-point) and 64 s (bands at 2 k-points) on 16 vCPUs (Intel Xeon).", "Our DFT code, r²SCAN single point with band energies (6 atoms, 128 k-points, bands at 4 k-points): 9 s on 4 vCPUs (Intel Xeon).", "Our DFT code, r²SCAN DFPT Γ-point phonons, permittivity and Born charges with their ground state (6 atoms, 121 k-points, 392-point k-mesh for the density and further k-points of its own for the field's response): 33 s on 16 vCPUs (Intel Xeon).", "pydefect, finite-size charge corrections, 17 runs: 2 to 3 s each on 4 vCPUs (Intel Xeon), summing to 37 s.", "Its runs, timed or not, include those on the perfect crystal, and the semilocal search for the defect's structures."]}}